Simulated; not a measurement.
{"formula": "UB4", "space_group": "P4/mbm", "property": "a calculation that gave no result", "of": "relaxed structure and ground state", "method": {"name": "r²SCANh", "program": "dft", "in_general": "The crystal is relaxed with density functional theory in a plane-wave PAW code, using r²SCANh, a hybrid of r²SCAN with a tenth of exact exchange, with spin. DFT starts from a learned potential's guess (PET-MAD or PET-OMat) where that lies near the starting structure, and from the starting structure too where the guess goes far. A few collinear magnetic orders are tried wherever a moment survives, and the relaxation keeps the starting symmetry unless such an order lowers it. All this is at 0 K, for perfectly ordered crystals, without zero-point energy, spin–orbit coupling, a Hubbard U or long-range dispersion forces. Here r²SCAN relaxes each crystal first and searches its magnetic orders. r²SCANh then relaxes it again on a coarser k-mesh, and its energy is corrected to the usual mesh by the change that r²SCAN shows between the two. That leaves an error of about 2 meV per atom in an insulator, and up to 20 in a metal. Where both functionals give a crystal no moments and a gap of over 0.15 eV, and r²SCAN shows that the coarser mesh displaces its structure, that is corrected in the same way."}, "notes": ["Its times may leave out other runs that it had begun."], "structure": {"relaxed_in": null, "starting_structure": "a measured one from the Crystallography Open Database", "before_relaxation": {"space_group": "P4/mbm", "cell": {"a": 7.08, "c": 3.978}, "sites": [["U", "4g", 0.19, 0.69, 0], ["B", "4e", 0, 0, 0.213], ["B", "4h", 0.414, 0.914, 0.5], ["B", "8j", 0.042, 0.174, 0.5]]}}, "notes_on_the_results": {"notes": ["The electrons did not reach self-consistency."]}, "run_times": {"this_calculation": ["r²SCAN single point, 3 runs (20 atoms): from 21 s (160 k-points, light settings) to 53 s (160 k-points, spin-polarised, light settings) on 4 vCPUs, summing to 1.9 min.", "r²SCAN single point, 14 runs (spin-polarised): from 17 s (20 atoms, 160 k-points, light settings) to 5.8 min (20 atoms, 450 k-points) on 16 vCPUs, summing to 15 min.", "r²SCAN relaxation, 4 runs (20 atoms, spin-polarised): from 97 s (192 k-points, 7 steps) to 8.1 min (180 k-points, 7 steps) on 16 vCPUs (AMD EPYC), summing to 19 min.", "r²SCANh single point, with its SCF unconverged, 4 runs (20 atoms, 54 k-points, spin-polarised): 54 s to 2.9 min each on 16 vCPUs, summing to 6.5 min.", "PBEsol+U single point, 4 runs (20 atoms, 12 k-points, spin-polarised): 13 to 56 s each on 4 vCPUs (Intel Xeon), summing to 2.0 min.", "PBEsol+U search for the lowest filling of the orbitals, 2 runs (20 atoms, 12 k-points, spin-polarised, light settings): 28 to 34 s each on 4 vCPUs.", "r²SCANh single point, 2 runs (20 atoms, 54 k-points, spin-polarised): 2.2 to 13 min each on 16 vCPUs (AMD EPYC).", "r²SCANh relaxation, with its SCF unconverged, 2 runs (20 atoms, 54 k-points, spin-polarised): 73 s to 4.5 min each on 16 vCPUs.", "Together these used 17 vCPU-hours."]}}